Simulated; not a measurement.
{"formula": "Cs2TmTe3O12", "space_group": "R-3m", "property": "magnetic ground state among collinear orders", "method": {"name": "r²SCAN", "program": "our DFT code", "known_error": "On oxides and halides that come out as metals without a U in our tests, it told rightly whether a magnet has a net moment or is an antiferromagnet in 25 of 44, and gave moments to 32 of 38 that have no magnetic order. Its competing phases and elements may have used any of our builds. Put on one zero, their energies agreed within 0.13 meV per atom in nine of ten, but about one magnetic run in fifty ended in another state."}, "notes": ["The moments are spins alone, and a site's is that within a sphere whose radius is about 0.4 of its atom's shortest bond.", "A label such as O1 counts that element's sites, in the structure's order.", "The values with spin–orbit coupling rest on a further run, with no atom moved and the spins started along c. All the others leave it out. That run, and the one without it on the same k-points, are VASP's in r²SCAN, since our DFT code can't add it with our PAW files that hold 4f electrons in the core. VASP's hold them there too.", "Tm is calculated as trivalent, with its 4f electrons held in the core, so their moment and levels are left out. Its PAW file is pslibrary's, regenerated with an added f projector that was set by agreement with VASP.", "Without a U, r²SCAN can turn an insulating oxide or halide with moments into a metal.", "The ground state's values with spin–orbit coupling are our DFT code's without it, plus the changes that VASP finds in r²SCAN, since our DFT code can't add it with our PAW files that hold 4f electrons in the core.", "r²SCAN can give a metal moments that are too large, or that the real one lacks, and can choose the wrong order."], "caution": "Some of these results are doubtful; see the notes after them.", "structure": {"cell": {"a": 7.327, "c": 18.595}, "sites": [["Cs", "6c", 0, 0, 0.3773], ["Tm", "3a", 0, 0, 0], ["Te", "9d", 0.5, 0, 0.5], ["O", "18h", 0.1307, 0.8693, 0.1834], ["O", "18h", 0.1405, 0.8595, 0.9317]], "relaxed_in": "r²SCAN", "starting_structure": "a calculated one from the Alexandria database"}, "values": {"magnetic_order_without_4f_moments": "ferromagnetic", "kind_of_order_is_decided_in_this_method": false, "net_moment_without_4f_moments_μB_per_formula_unit": 1.0, "magnetisation_without_4f_moments_T": 0.04, "site_moments_without_4f_moments_μB": {"O1": 0.06, "O2": 0.09}, "spin_polarisation_at_fermi_level_percent_without_4f_moments": -96, "whole_band_gap_of_the_insulating_spin_eV": 2.57, "with_spin_orbit": {"net_spin_moment_without_4f_moments_μB_per_formula_unit": 1.0}, "without_it_on_the_same_k_points": {"net_spin_moment_without_4f_moments_μB_per_formula_unit": 1.0}, "list_of_orders": [{"order": "parallel spins", "energy_meV_per_magnetic_atom": 0}, {"order": "no moments", "energy_meV_per_magnetic_atom": 3.1}]}, "ground_state": {"method": "r²SCAN", "program": "our DFT code", "energy_above_hull_meV_per_atom": 5}, "notes_on_the_results": {"notes": ["By their coarse meshes of k-points, the list's energies can be several meV off.", "The polarisation is averaged over about 0.1 eV, and is negative since it favours the minority spin.", "The magnetic order is undecided, since the lowest states are too close to rank with confidence. One of them has no moments, and the values are for another.", "No state is clearly lower than this one, of those found from eight collinear starts. The list's distances and energies, per O, are from rougher runs with fewer k-points, on the structure relaxed from parallel spins. With the two compared states relaxed and with the full k-points, the best other state lies 2.8 meV per O higher. One rougher run, whose opposed spins are slight within the atomic spheres, ended 3.0 meV per O above parallel spins, and isn't counted among the other states.", "The ground state's Fermi level lies about 0.2 eV below a gap of about 2.2 eV, with 1 hole between them for every 18 atoms. It is a half-metal, with its gap in the majority spin."]}}